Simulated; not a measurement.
{"formula": "LaHfN2", "space_group": "R-3m", "property": "optical response and colour of a metal", "method": {"name": "r²SCAN", "program": "dft", "known_error": "In our tests on 21 metals, its reflectance near 633 nm missed the measured one by 4 percentage points in the median, but by 19 to 28 in copper, TiN and AuAl₂, and in an earlier test by 38 in VN."}, "notes": ["The spectrum is that of independent particles, without local fields or spin–orbit coupling. The free electrons' damping isn't calculated, but taken as 0.1 eV. The transitions between bands are smeared by 0.1 eV, and their lifetimes, which would smooth peaks and dips, are left out.", "A reflectance is a flat surface's at normal incidence, and the colour is that of its mirror reflection in daylight. They and ε are means over polarisations. The film is free-standing and has that mean ε, and the sunlight is AM1.5G. The sphere is far smaller than the wavelength, and a value for a range is a mean over photon energy. The dip is the lowest clear local minimum from 390 to 750 nm, and its place is only rough.", "r²SCAN misplaces the f levels of La, so the transitions from or to them are unreliable.", "The lowest plasmon is taken as the first energy at which ε₁ rises through zero with an ε₂ under 2, or under 5 if that zero is sharp. The strongest peak of energy loss can lie far higher."], "values": {"unscreened_plasma_energy_of_free_electrons_eV": 5.29, "least_unscreened_plasma_energy_over_polarisations_eV": 4.57, "polarisation_of_plasmon_and_onset": "across c", "lowest_plasmon_eV": 2.1, "interband_onset_eV": 0.52, "width_of_clear_window_above_plasmon_eV": 0.0, "reflectance_percent": {"450 nm": 15, "550 nm": 13, "633 nm": 42, "650 nm": 50}, "permittivity_at_633_nm": {"ε1": -1.5, "ε2": 2.0}, "dip_in_reflectance": {"wavelength_nm": 570, "reflectance_percent": 12}, "interband_ε2": {"0.5 eV": 0.51, "0.75 eV": 25, "1 eV": 14, "1.25 eV": 6.4, "1.5 eV": 3.7, "2 eV": 1.5, "3 eV": 2.7, "5 eV": 6.1}, "plasmonic_quality_−ε1/ε2_at_633_nm": 0.76, "colour_CIELAB": {"L*": 48, "a*": 24, "b*": 3, "C*": 24}, "sunlight_absorbed_by_an_opaque_piece_percent": 47, "daylight_through_a_10_nm_film_percent": 78, "width_of_hyperbolic_range_eV": 0.0, "absorption_of_a_small_sphere_in_water_um2_per_um3": {"400 to 700 nm": 25, "700 to 1350 nm": 15}, "mean_interband_ε2_from_800_to_2500_nm": 11}, "structure": {"cell": {"a": 3.343, "c": 17.75}, "sites": [["La", "3a", 0, 0, 0], ["Hf", "3b", 0, 0, 0.5], ["N", "6c", 0, 0, 0.2332]], "relaxed_in": "r²SCAN", "starting_structure": "a calculated one, made by putting other elements into a structure from the Materials Project or the Crystallography Open Database and relaxing it with the learned potential PET-OMat"}, "ground_state": {"method": "r²SCAN", "program": "dft", "energy_above_hull_meV_per_atom": 0, "magnetic_order": "none"}, "notes_on_the_results": {"notes": ["The free electrons' plasma energy is 5.29 eV (5.6 across c and 4.6 along c). The plasmon is given for light polarised across c, where the crystal conducts best. With the transitions between bands, the lowest plasmon lies at 2.10 eV, where that polarisation's ε₁ rises through zero and ε₂, with the free electrons' part, is 1.8. By axis, the lowest plasmons are: 2.10 eV across c and 2.01 eV (a zero at 0.66 eV is too damped) along c.", "Up to 8 eV, the mean ε₂ of the transitions between bands has a local peak of 26 at 0.8 eV. For light polarised across c, the ε₂ of the transitions between bands first reaches 1 at 0.52 eV. It is over 1 at the plasmon, so no clear window, in which it would stay under 1, opens there.", "At 633 nm, by axis, ε is −1.8 + 2.1i across c and −0.79 + 1.7i along c. Depending on the polarisation, it reflects 47% across c and 32% along c, a contrast of 14 points by the unrounded values.", "Between 0.5 and 5 eV, a small sphere of it in water absorbs with its most prominent peak at 1.84 eV, where its cross-section for each volume is 76 μm² per μm³ and ε is −3.4 + 2.6i for the polarisation that absorbs most. The sphere's plasmon needs ε₁ near −3.5 and a small ε₂.", "From 2.02 eV to 2.09 eV, ε₁ is negative for one polarisation and positive for another. But to count as hyperbolic it has to be larger in size than ε₂ in both, and no such range is 0.05 eV wide. Within that stretch it comes nearest at 2.05 eV, where ε is −0.65 + 1.8i across c and 0.57 + 1.7i along c."]}, "run_times": {"this_property": ["r²SCAN single point with independent-particle optics (4 atoms, 1,323 k-points, 36 empty bands, k·p interpolation between the k-points): 7.0 min on 4 vCPUs (AMD EPYC)."]}}